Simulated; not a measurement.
{"material": "amorphous Ga₀.₈Hf₀.₂O₁.₆ on GaN", "family": "amorphous insulators on GaN and silicon carbide", "design": {"channel": "GaN", "host": "Ga", "guest": "Hf", "share": 0.2, "nitrogen": 0}, "what": "one periodic stack of amorphous Ga₀.₈Hf₀.₂O₁.₆ and GaN(0001), with two interfaces", "formula": "Ga156Hf9H18N120O81", "method": "Quenched from the melt with the learned potential PET-MAD, and partly relaxed in r²SCAN with the channel's inner planes held. The barriers use this stack's line-up, HSE06 edges for the channel, and dielectric-dependent PBE0 edges for the vibrating glass. The channel is two mirrored halves, whose backs are capped with hydrogen and face each other across a gap.", "check_against_measurements": {"summary": "Barriers for holes were compared with 18 photoemission values from three groups, mostly of simple oxides on GaN. A change of insulator within one group's values was 0.63 eV off, against 1.03 eV for predicting no change, but among the metal oxides alone it was hardly better than predicting no change. Barriers for electrons failed the same check (1.6 eV off, no better than no change), and oxynitrides, the interface's own dipole and the other properties are unchecked.", "properties": {"barrier for holes": {"bar": "missed, with an error in a change of 0.63 eV, where 0.5 was allowed and predicting no change gives 1.03", "least_change_taken_as_resolved": "0.65 eV"}}, "failed": {"barrier for electrons": "an error in a change of 1.63 eV, against a bar of 0.50 and 1.60 for predicting no change"}}, "known_limit": "Against 12 measured cases on GaN and SiC, ten of this method's conduction edges were within about 0.8 eV, as often high as low. MgO's was about 3 eV too low, and that of an oxide of Al and Ti 1.5 eV too high. So a change in the barrier for electrons between insulators was no better than predicting none.", "caveats": ["By our own rule, a cell is partly crystallised if its cations' strongest Bragg peak is over half a perfect crystal's. Glassy ones have 0.15 to 0.4 of it, and some lie between.", "The hybrid's gaps of these glasses can miss those of real films by about 2 eV either way. Silica's is 9.9 eV against a measured 8.9 (Afanas'ev and Stesmans, 2000), and MgO's barriers on GaN are 2.3 eV for holes and 0.1 for electrons, against a measured 1.2 and 2.8 (Supardan and colleagues, 2019)."], "against_photoemission": "This very pair wasn't compared. In the check's Ga₂O₃ on GaN, the insulator's conduction edge over the channel's valence edge is 0.38 eV below one group's measured value, and the barrier for holes is within 0.1 eV of one group's measured value. This design may miss by another amount.", "quench_ps": 13.8, "partly_crystallised": false, "strongest_bragg_peak_of_the_cations": 0.308, "barriers_ev": {"electrons": 1.011, "holes": 0.91}, "r2scan_gap_at_one_k_point_ev": 2.314, "largest_force_left_ev_angstrom": 0.052, "structure_from_learned_potential": {"lattice_angstrom": [[9.567, 5.524, 0.0], [-9.567, 5.524, 0.0], [0.0, 0.0, 45.998]], "sites_fractional": [["Ga", 0.0021, 0.5023, 0.6108], ["Ga", 0.17, 0.8353, 0.6075], ["Ga", 0.0049, 0.0048, 0.6083], ["Ga", 0.1709, 0.3398, 0.6098], ["Ga", 0.3344, 0.6693, 0.6105], ["Ga", 0.3381, 0.1717, 0.6095], ["Ga", 0.5067, 0.5077, 0.6104], ["Ga", 0.67, 0.8394, 0.6104], ["Ga", 0.5025, 0.0069, 0.6101], ["Ga", 0.6716, 0.3383, 0.6106], ["Ga", 0.8343, 0.6698, 0.6081], ["Ga", 0.8352, 0.1717, 0.6074], ["N", 0.1691, 0.6673, 0.5958], ["N", 0.3357, 0.0046, 0.5957], ["N", 0.1717, 0.1733, 0.596], ["N", 0.3384, 0.5055, 0.5967], ["N", 0.5004, 0.8375, 0.5968], ["N", 0.5047, 0.3395, 0.5968], ["N", 0.669, 0.6738, 0.5953], ["N", 0.8369, 0.0028, 0.5959], ["N", 0.6657, 0.1714, 0.5951], ["N", 0.8363, 0.5025, 0.5958], ["N", 0.0038, 0.8374, 0.595], ["N", 0.0049, 0.3374, 0.5956], ["Ga", 0.1668, 0.6659, 0.5535], ["Ga", 0.3341, 0.0009, 0.5533], ["Ga", 0.1676, 0.1678, 0.5535], ["Ga", 0.3343, 0.5009, 0.5539], ["Ga", 0.4999, 0.8338, 0.554], ["Ga", 0.5012, 0.3345, 0.5539], ["Ga", 0.6667, 0.6677, 0.5533], ["Ga", 0.8334, 0.9997, 0.5534], ["Ga", 0.6658, 0.1674, 0.5532], ["Ga", 0.8338, 0.4997, 0.5536], ["Ga", 0.0003, 0.8336, 0.5529], ["Ga", 0.0011, 0.3343, 0.5534], ["N", 0.0, 0.5, 0.5396], ["N", 0.1667, 0.8333, 0.5396], ["N", 0.0, 0.0, 0.5396], ["N", 0.1667, 0.3333, 0.5396], ["N", 0.3333, 0.6667, 0.5396], ["N", 0.3333, 0.1667, 0.5396], ["N", 0.5, 0.5, 0.5396], ["N", 0.6667, 0.8333, 0.5396], ["N", 0.5, 0.0, 0.5396], ["N", 0.6667, 0.3333, 0.5396], ["N", 0.8333, 0.6667, 0.5396], ["N", 0.8333, 0.1667, 0.5396], ["Ga", 0.0, 0.5, 0.497], ["Ga", 0.1667, 0.8333, 0.497], ["Ga", 0.0, 0.0, 0.497], ["Ga", 0.1667, 0.3333, 0.497], ["Ga", 0.3333, 0.6667, 0.497], ["Ga", 0.3333, 0.1667, 0.497], ["Ga", 0.5, 0.5, 0.497], ["Ga", 0.6667, 0.8333, 0.497], ["Ga", 0.5, 0.0, 0.497], ["Ga", 0.6667, 0.3333, 0.497], ["Ga", 0.8333, 0.6667, 0.497], ["Ga", 0.8333, 0.1667, 0.497], ["N", 0.1667, 0.6667, 0.4831], ["N", 0.3333, 1.0, 0.4831], ["N", 0.1667, 0.1667, 0.4831], ["N", 0.3333, 0.5, 0.4831], ["N", 0.5, 0.8333, 0.4831], ["N", 0.5, 0.3333, 0.4831], ["N", 0.6667, 0.6667, 0.4831], ["N", 0.8333, 1.0, 0.4831], ["N", 0.6667, 0.1667, 0.4831], ["N", 0.8333, 0.5, 0.4831], ["N", 0.0, 0.8333, 0.4831], ["N", 1.0, 0.3333, 0.4831], ["Ga", 0.1667, 0.6667, 0.4406], ["Ga", 0.3333, 1.0, 0.4406], ["Ga", 0.1667, 0.1667, 0.4406], ["Ga", 0.3333, 0.5, 0.4406], ["Ga", 0.5, 0.8333, 0.4406], ["Ga", 0.5, 0.3333, 0.4406], ["Ga", 0.6667, 0.6667, 0.4406], ["Ga", 0.8333, 1.0, 0.4406], ["Ga", 0.6667, 0.1667, 0.4406], ["Ga", 0.8333, 0.5, 0.4406], ["Ga", 0.0, 0.8333, 0.4406], ["Ga", 1.0, 0.3333, 0.4406], ["N", 0.0, 0.5, 0.4267], ["N", 0.1667, 0.8333, 0.4267], ["N", 0.0, 0.0, 0.4267], ["N", 0.1667, 0.3333, 0.4267], ["N", 0.3333, 0.6667, 0.4267], ["N", 0.3333, 0.1667, 0.4267], ["N", 0.5, 0.5, 0.4267], ["N", 0.6667, 0.8333, 0.4267], ["N", 0.5, 0.0, 0.4267], ["N", 0.6667, 0.3333, 0.4267], ["N", 0.8333, 0.6667, 0.4267], ["N", 0.8333, 0.1667, 0.4267], ["Ga", 0.0, 0.5, 0.3841], ["Ga", 0.1667, 0.8333, 0.3841], ["Ga", 0.0, 0.0, 0.3841], ["Ga", 0.1667, 0.3333, 0.3841], ["Ga", 0.3333, 0.6667, 0.3841], ["Ga", 0.3333, 0.1667, 0.3841], ["Ga", 0.5, 0.5, 0.3841], ["Ga", 0.6667, 0.8333, 0.3841], ["Ga", 0.5, 0.0, 0.3841], ["Ga", 0.6667, 0.3333, 0.3841], ["Ga", 0.8333, 0.6667, 0.3841], ["Ga", 0.8333, 0.1667, 0.3841], ["N", 0.1667, 0.6667, 0.3702], ["N", 0.3333, 1.0, 0.3702], ["N", 0.1667, 0.1667, 0.3702], ["N", 0.3333, 0.5, 0.3702], ["N", 0.5, 0.8333, 0.3702], ["N", 0.5, 0.3333, 0.3702], ["N", 0.6667, 0.6667, 0.3702], ["N", 0.8333, 1.0, 0.3702], ["N", 0.6667, 0.1667, 0.3702], ["N", 0.8333, 0.5, 0.3702], ["N", 0.0, 0.8333, 0.3702], ["N", 1.0, 0.3333, 0.3702], ["H", 0.3333, 1.0, 0.348], ["H", 0.1667, 0.1667, 0.348], ["H", 0.3333, 0.5, 0.348], ["H", 0.5, 0.8333, 0.348], ["H", 0.6667, 0.6667, 0.348], ["H", 0.6667, 0.1667, 0.348], ["H", 0.8333, 0.5, 0.348], ["H", 0.0, 0.8333, 0.348], ["H", 1.0, 0.3333, 0.348], ["Ga", 0.9997, 0.4903, 0.0006], ["Ga", 0.1633, 0.8282, 0.9995], ["Ga", 0.0004, 0.9927, 0.9987], ["Ga", 0.1618, 0.3275, 0.9998], ["Ga", 0.3326, 0.6639, 0.0015], ["Ga", 0.3303, 0.1628, 0.9985], ["Ga", 0.4962, 0.4935, 0.9996], ["Ga", 0.6637, 0.8232, 0.9977], ["Ga", 0.498, 0.996, 0.0035], ["Ga", 0.6659, 0.3292, 0.0004], ["Ga", 0.8326, 0.6599, 0.0025], ["Ga", 0.8267, 0.1574, 0.0003], ["N", 0.1639, 0.6617, 0.0139], ["N", 0.3283, 0.9962, 0.0139], ["N", 0.1644, 0.1631, 0.0133], ["N", 0.3301, 0.4947, 0.0135], ["N", 0.5009, 0.8285, 0.0145], ["N", 0.4981, 0.3285, 0.0134], ["N", 0.663, 0.6578, 0.0141], ["N", 0.8313, 0.9914, 0.0125], ["N", 0.6648, 0.1637, 0.015], ["N", 0.8336, 0.493, 0.0145], ["N", 0.9989, 0.8275, 0.0145], ["N", 0.9957, 0.3229, 0.0145], ["Ga", 0.1661, 0.6664, 0.0564], ["Ga", 0.3319, 0.9999, 0.0564], ["Ga", 0.1664, 0.1661, 0.0559], ["Ga", 0.333, 0.499, 0.0563], ["Ga", 0.5009, 0.8324, 0.0567], ["Ga", 0.4997, 0.3327, 0.056], ["Ga", 0.6658, 0.6658, 0.0563], ["Ga", 0.8332, 0.9984, 0.0555], ["Ga", 0.6673, 0.1671, 0.057], ["Ga", 0.8335, 0.4989, 0.0567], ["Ga", 0.0004, 0.8332, 0.0566], ["Ga", 0.9997, 0.3319, 0.0566], ["N", 0.0, 0.5, 0.0704], ["N", 0.1667, 0.8333, 0.0704], ["N", 0.0, 0.0, 0.0704], ["N", 0.1667, 0.3333, 0.0704], ["N", 0.3333, 0.6667, 0.0704], ["N", 0.3333, 0.1667, 0.0704], ["N", 0.5, 0.5, 0.0704], ["N", 0.6667, 0.8333, 0.0704], ["N", 0.5, 0.0, 0.0704], ["N", 0.6667, 0.3333, 0.0704], ["N", 0.8333, 0.6667, 0.0704], ["N", 0.8333, 0.1667, 0.0704], ["Ga", 0.0, 0.5, 0.1129], ["Ga", 0.1667, 0.8333, 0.1129], ["Ga", 0.0, 0.0, 0.1129], ["Ga", 0.1667, 0.3333, 0.1129], ["Ga", 0.3333, 0.6667, 0.1129], ["Ga", 0.3333, 0.1667, 0.1129], ["Ga", 0.5, 0.5, 0.1129], ["Ga", 0.6667, 0.8333, 0.1129], ["Ga", 0.5, 0.0, 0.1129], ["Ga", 0.6667, 0.3333, 0.1129], ["Ga", 0.8333, 0.6667, 0.1129], ["Ga", 0.8333, 0.1667, 0.1129], ["N", 0.1667, 0.6667, 0.1268], ["N", 0.3333, 1.0, 0.1268], ["N", 0.1667, 0.1667, 0.1268], ["N", 0.3333, 0.5, 0.1268], ["N", 0.5, 0.8333, 0.1268], ["N", 0.5, 0.3333, 0.1268], ["N", 0.6667, 0.6667, 0.1268], ["N", 0.8333, 1.0, 0.1268], ["N", 0.6667, 0.1667, 0.1268], ["N", 0.8333, 0.5, 0.1268], ["N", 0.0, 0.8333, 0.1268], ["N", 1.0, 0.3333, 0.1268], ["Ga", 0.1667, 0.6667, 0.1694], ["Ga", 0.3333, 1.0, 0.1694], ["Ga", 0.1667, 0.1667, 0.1694], ["Ga", 0.3333, 0.5, 0.1694], ["Ga", 0.5, 0.8333, 0.1694], ["Ga", 0.5, 0.3333, 0.1694], ["Ga", 0.6667, 0.6667, 0.1694], ["Ga", 0.8333, 1.0, 0.1694], ["Ga", 0.6667, 0.1667, 0.1694], ["Ga", 0.8333, 0.5, 0.1694], ["Ga", 0.0, 0.8333, 0.1694], ["Ga", 1.0, 0.3333, 0.1694], ["N", 0.0, 0.5, 0.1833], ["N", 0.1667, 0.8333, 0.1833], ["N", 0.0, 0.0, 0.1833], ["N", 0.1667, 0.3333, 0.1833], ["N", 0.3333, 0.6667, 0.1833], ["N", 0.3333, 0.1667, 0.1833], ["N", 0.5, 0.5, 0.1833], ["N", 0.6667, 0.8333, 0.1833], ["N", 0.5, 0.0, 0.1833], ["N", 0.6667, 0.3333, 0.1833], ["N", 0.8333, 0.6667, 0.1833], ["N", 0.8333, 0.1667, 0.1833], ["Ga", 0.0, 0.5, 0.2259], ["Ga", 0.1667, 0.8333, 0.2259], ["Ga", 0.0, 0.0, 0.2259], ["Ga", 0.1667, 0.3333, 0.2259], ["Ga", 0.3333, 0.6667, 0.2259], ["Ga", 0.3333, 0.1667, 0.2259], ["Ga", 0.5, 0.5, 0.2259], ["Ga", 0.6667, 0.8333, 0.2259], ["Ga", 0.5, 0.0, 0.2259], ["Ga", 0.6667, 0.3333, 0.2259], ["Ga", 0.8333, 0.6667, 0.2259], ["Ga", 0.8333, 0.1667, 0.2259], ["N", 0.1667, 0.6667, 0.2398], ["N", 0.3333, 1.0, 0.2398], ["N", 0.1667, 0.1667, 0.2398], ["N", 0.3333, 0.5, 0.2398], ["N", 0.5, 0.8333, 0.2398], ["N", 0.5, 0.3333, 0.2398], ["N", 0.6667, 0.6667, 0.2398], ["N", 0.8333, 1.0, 0.2398], ["N", 0.6667, 0.1667, 0.2398], ["N", 0.8333, 0.5, 0.2398], ["N", 0.0, 0.8333, 0.2398], ["N", 1.0, 0.3333, 0.2398], ["H", 0.3333, 1.0, 0.2619], ["H", 0.1667, 0.1667, 0.2619], ["H", 0.3333, 0.5, 0.2619], ["H", 0.5, 0.8333, 0.2619], ["H", 0.6667, 0.6667, 0.2619], ["H", 0.6667, 0.1667, 0.2619], ["H", 0.8333, 0.5, 0.2619], ["H", 0.0, 0.8333, 0.2619], ["H", 1.0, 0.3333, 0.2619], ["Ga", 0.3384, 0.8279, 0.9458], ["O", 0.8435, 0.0482, 0.6989], ["Ga", 0.1756, 0.1306, 0.9329], ["O", 0.5771, 0.8769, 0.8495], ["O", 0.7229, 0.9562, 0.8003], ["O", 0.5124, 0.8548, 0.6954], ["Ga", 0.7661, 0.2503, 0.8759], ["Ga", 0.8444, 0.7935, 0.8436], ["O", 0.1482, 0.9247, 0.8113], ["O", 0.5336, 0.2179, 0.9119], ["O", 0.8046, 0.1525, 0.9601], ["O", 0.3069, 0.7825, 0.855], ["O", 0.5624, 0.7606, 0.7518], ["O", 0.6572, 0.5086, 0.9179], ["O", 0.6902, 0.0557, 0.7481], ["Ga", 0.6416, 0.4871, 0.6744], ["O", 0.959, 0.6323, 0.9172], ["O", 0.4227, 0.9089, 0.9128], ["Ga", 0.8587, 0.4125, 0.6727], ["O", 0.102, 0.9679, 0.9082], ["O", 0.9805, 0.4515, 0.9612], ["Ga", 0.2362, 0.4992, 0.6763], ["O", 0.7467, 0.4974, 0.8104], ["O", 0.6571, 0.8571, 0.6507], ["O", 0.3819, 0.5501, 0.8486], ["O", 0.3222, 0.019, 0.8649], ["O", 0.9252, 0.9786, 0.7497], ["Ga", 0.4671, 0.1661, 0.6779], ["Hf", 0.2716, 0.6197, 0.8274], ["Ga", 0.016, 0.8163, 0.9366], ["O", 0.1517, 0.2912, 0.8581], ["Ga", 0.531, 0.8956, 0.7356], ["O", 0.1736, 0.4346, 0.8017], ["O", 0.4755, 0.4843, 0.958], ["Hf", 0.4806, 0.957, 0.8722], ["Ga", 0.0054, 0.8279, 0.6607], ["O", 0.0109, 0.4922, 0.6502], ["O", 0.1941, 0.3424, 0.6506], ["Ga", 0.488, 0.3335, 0.9351], ["O", 0.6786, 0.3544, 0.6517], ["O", 0.3262, 0.2689, 0.9078], ["O", 0.0645, 0.5842, 0.7628], ["Ga", 0.0382, 0.4198, 0.7737], ["Hf", 0.318, 0.8358, 0.6764], ["O", 0.8562, 0.1876, 0.85], ["O", 0.9698, 0.8353, 0.6995], ["O", 0.8562, 0.7028, 0.756], ["O", 0.39, 0.7394, 0.7977], ["O", 0.5405, 0.5433, 0.6501], ["O", 0.5087, 0.3349, 0.6975], ["O", 0.8431, 0.6854, 0.6474], ["Ga", 0.5355, 0.5345, 0.8394], ["O", 0.9687, 0.755, 0.8631], ["O", 0.8296, 0.4397, 0.8635], ["O", 0.3428, 0.184, 0.6504], ["O", 0.8062, 0.1688, 0.6456], ["Ga", 0.5238, 0.6054, 0.7299], ["O", 0.6512, 0.7867, 0.959], ["Ga", 0.7202, 0.2216, 0.731], ["O", 0.0111, 0.1511, 0.9187], ["Ga", 0.752, 0.0016, 0.8411], ["Ga", 0.8471, 0.4776, 0.9429], ["O", 0.1237, 0.4312, 0.7064], ["O", 0.4537, 0.3634, 0.8587], ["Hf", 0.0365, 0.2588, 0.8252], ["O", 0.3285, 0.6651, 0.9607], ["O", 0.8366, 0.7902, 0.9136], ["Ga", 0.9957, 0.252, 0.7107], ["O", 0.5851, 0.1245, 0.701], ["Hf", 0.1636, 0.8405, 0.8467], ["O", 0.4925, 0.9884, 0.9638], ["O", 0.8792, 0.9585, 0.8604], ["O", 0.4084, 0.5737, 0.6981], ["O", 0.8394, 0.6493, 0.9622], ["O", 0.0399, 0.0079, 0.6486], ["O", 0.5635, 0.4991, 0.7534], ["O", 0.1653, 0.8269, 0.6482], ["O", 0.8416, 0.2755, 0.6984], ["O", 0.4908, 0.014, 0.6507], ["O", 0.369, 0.8876, 0.7468], ["Ga", 0.4476, 0.2065, 0.8745], ["O", 0.0811, 0.6264, 0.8287], ["Ga", 0.1797, 0.735, 0.7436], ["Hf", 0.6312, 0.1272, 0.9337], ["O", 0.6689, 0.6594, 0.701], ["Ga", 0.3096, 0.0162, 0.7362], ["Ga", 0.3203, 0.5049, 0.9434], ["O", 0.1336, 0.8804, 0.7495], ["Ga", 0.7186, 0.5954, 0.7831], ["O", 0.8374, 0.319, 0.9158], ["Ga", 0.6975, 0.6718, 0.941], ["Ga", 0.8929, 0.484, 0.8234], ["Ga", 0.1832, 0.1784, 0.6656], ["Ga", 0.8489, 0.0717, 0.7703], ["O", 0.6926, 0.3428, 0.75], ["O", 0.367, 0.1819, 0.7511], ["O", 0.3354, 0.1867, 0.9587], ["O", 0.8079, 0.5228, 0.6951], ["Ga", 0.8357, 0.6699, 0.7177], ["O", 0.6677, 0.3318, 0.9594], ["O", 0.1887, 0.7133, 0.7043], ["Hf", 0.0151, 0.9098, 0.7805], ["O", 0.156, 0.3434, 0.9586], ["O", 0.3156, 0.5205, 0.9055], ["O", 0.855, 0.7882, 0.8051], ["Hf", 0.6876, 0.0453, 0.6756], ["Ga", 0.9368, 0.9772, 0.8999], ["Ga", 0.3096, 0.3927, 0.8795], ["O", 0.6948, 0.6436, 0.8608], ["O", 0.6785, 0.0677, 0.8971], ["Ga", 0.5497, 0.6983, 0.6727], ["O", 0.3123, 0.0053, 0.6953], ["O", 0.9995, 0.1, 0.7989], ["Ga", 0.9681, 0.2792, 0.9396], ["O", 0.5841, 0.6252, 0.8038], ["O", 0.9142, 0.3449, 0.8052], ["O", 0.1143, 0.1623, 0.7025], ["O", 0.0392, 0.9785, 0.9605], ["O", 0.9544, 0.254, 0.7513], ["Ga", 0.5282, 0.3281, 0.7391], ["Hf", 0.8133, 0.5868, 0.8864], ["Ga", 0.9604, 0.9876, 0.7111], ["O", 0.1725, 0.8183, 0.9584], ["O", 0.3291, 0.6653, 0.6522], ["O", 0.5859, 0.1679, 0.8583], ["Ga", 0.5677, 0.7794, 0.7939]]}, "structure_after_r2scan": {"lattice_angstrom": [[9.567, 5.524, 0.0], [-9.567, 5.524, 0.0], [0.0, 0.0, 45.998]], "sites_fractional": [["Ga", 0.0033, 0.5035, 0.611], ["Ga", 0.1704, 0.8362, 0.6078], ["Ga", 0.0059, 0.0061, 0.6086], ["Ga", 0.1717, 0.3407, 0.61], ["Ga", 0.3354, 0.6706, 0.6106], ["Ga", 0.339, 0.1727, 0.61], ["Ga", 0.5076, 0.5088, 0.6105], ["Ga", 0.6707, 0.8406, 0.6106], ["Ga", 0.5031, 0.0077, 0.6103], ["Ga", 0.6727, 0.3395, 0.6107], ["Ga", 0.8351, 0.6709, 0.6083], ["Ga", 0.8357, 0.1728, 0.6077], ["N", 0.1699, 0.6688, 0.5959], ["N", 0.3361, 0.0056, 0.5958], ["N", 0.1728, 0.1744, 0.5962], ["N", 0.3392, 0.5065, 0.5968], ["N", 0.5014, 0.8386, 0.5968], ["N", 0.5054, 0.3405, 0.5969], ["N", 0.67, 0.675, 0.5954], ["N", 0.8379, 0.0042, 0.596], ["N", 0.6662, 0.1723, 0.5951], ["N", 0.8377, 0.504, 0.5959], ["N", 0.0047, 0.8387, 0.5951], ["N", 0.0059, 0.3385, 0.5957], ["Ga", 0.1669, 0.6661, 0.5536], ["Ga", 0.3342, 0.0011, 0.5535], ["Ga", 0.1678, 0.1681, 0.5536], ["Ga", 0.3344, 0.5011, 0.554], ["Ga", 0.5, 0.834, 0.5541], ["Ga", 0.5013, 0.3346, 0.5541], ["Ga", 0.6669, 0.6679, 0.5534], ["Ga", 0.8335, 0.9999, 0.5535], ["Ga", 0.6658, 0.1675, 0.5533], ["Ga", 0.834, 0.5, 0.5537], ["Ga", 0.0004, 0.8338, 0.5531], ["Ga", 0.0012, 0.3345, 0.5535], ["N", 0.0, 0.5, 0.5396], ["N", 0.1667, 0.8333, 0.5396], ["N", 0.0, 0.0, 0.5396], ["N", 0.1667, 0.3333, 0.5396], ["N", 0.3333, 0.6667, 0.5396], ["N", 0.3333, 0.1667, 0.5396], ["N", 0.5, 0.5, 0.5396], ["N", 0.6667, 0.8333, 0.5396], ["N", 0.5, 0.0, 0.5396], ["N", 0.6667, 0.3333, 0.5396], ["N", 0.8333, 0.6667, 0.5396], ["N", 0.8333, 0.1667, 0.5396], ["Ga", 0.0, 0.5, 0.497], ["Ga", 0.1667, 0.8333, 0.497], ["Ga", 0.0, 0.0, 0.497], ["Ga", 0.1667, 0.3333, 0.497], ["Ga", 0.3333, 0.6667, 0.497], ["Ga", 0.3333, 0.1667, 0.497], ["Ga", 0.5, 0.5, 0.497], ["Ga", 0.6667, 0.8333, 0.497], ["Ga", 0.5, 0.0, 0.497], ["Ga", 0.6667, 0.3333, 0.497], ["Ga", 0.8333, 0.6667, 0.497], ["Ga", 0.8333, 0.1667, 0.497], ["N", 0.1667, 0.6667, 0.4831], ["N", 0.3333, 1.0, 0.4831], ["N", 0.1667, 0.1667, 0.4831], ["N", 0.3333, 0.5, 0.4831], ["N", 0.5, 0.8333, 0.4831], ["N", 0.5, 0.3333, 0.4831], ["N", 0.6667, 0.6667, 0.4831], ["N", 0.8333, 1.0, 0.4831], ["N", 0.6667, 0.1667, 0.4831], ["N", 0.8333, 0.5, 0.4831], ["N", 0.0, 0.8333, 0.4831], ["N", 1.0, 0.3333, 0.4831], ["Ga", 0.1667, 0.6667, 0.4406], ["Ga", 0.3333, 1.0, 0.4406], ["Ga", 0.1667, 0.1667, 0.4406], ["Ga", 0.3333, 0.5, 0.4406], ["Ga", 0.5, 0.8333, 0.4406], ["Ga", 0.5, 0.3333, 0.4406], ["Ga", 0.6667, 0.6667, 0.4406], ["Ga", 0.8333, 1.0, 0.4406], ["Ga", 0.6667, 0.1667, 0.4406], ["Ga", 0.8333, 0.5, 0.4406], ["Ga", 0.0, 0.8333, 0.4406], ["Ga", 1.0, 0.3333, 0.4406], ["N", 0.0, 0.5, 0.4267], ["N", 0.1667, 0.8333, 0.4267], ["N", 0.0, 0.0, 0.4267], ["N", 0.1667, 0.3333, 0.4267], ["N", 0.3333, 0.6667, 0.4267], ["N", 0.3333, 0.1667, 0.4267], ["N", 0.5, 0.5, 0.4267], ["N", 0.6667, 0.8333, 0.4267], ["N", 0.5, 0.0, 0.4267], ["N", 0.6667, 0.3333, 0.4267], ["N", 0.8333, 0.6667, 0.4267], ["N", 0.8333, 0.1667, 0.4267], ["Ga", 0.0, 0.5, 0.3841], ["Ga", 0.1667, 0.8333, 0.3841], ["Ga", 0.0, 0.0, 0.3841], ["Ga", 0.1667, 0.3333, 0.3841], ["Ga", 0.3333, 0.6667, 0.3841], ["Ga", 0.3333, 0.1667, 0.3841], ["Ga", 0.5, 0.5, 0.3841], ["Ga", 0.6667, 0.8333, 0.3841], ["Ga", 0.5, 0.0, 0.3841], ["Ga", 0.6667, 0.3333, 0.3841], ["Ga", 0.8333, 0.6667, 0.3841], ["Ga", 0.8333, 0.1667, 0.3841], ["N", 0.1667, 0.6667, 0.3702], ["N", 0.3333, 1.0, 0.3702], ["N", 0.1667, 0.1667, 0.3702], ["N", 0.3333, 0.5, 0.3702], ["N", 0.5, 0.8333, 0.3702], ["N", 0.5, 0.3333, 0.3702], ["N", 0.6667, 0.6667, 0.3702], ["N", 0.8333, 1.0, 0.3702], ["N", 0.6667, 0.1667, 0.3702], ["N", 0.8333, 0.5, 0.3702], ["N", 0.0, 0.8333, 0.3702], ["N", 1.0, 0.3333, 0.3702], ["H", 0.3333, 1.0, 0.348], ["H", 0.1667, 0.1667, 0.348], ["H", 0.3333, 0.5, 0.348], ["H", 0.5, 0.8333, 0.348], ["H", 0.6667, 0.6667, 0.348], ["H", 0.6667, 0.1667, 0.348], ["H", 0.8333, 0.5, 0.348], ["H", 0.0, 0.8333, 0.348], ["H", 1.0, 0.3333, 0.348], ["Ga", 0.9991, 0.4915, 0.0005], ["Ga", 0.1601, 0.8277, 0.9996], ["Ga", 0.9989, 0.993, 0.9992], ["Ga", 0.1591, 0.3265, 0.0004], ["Ga", 0.3306, 0.6636, 0.0017], ["Ga", 0.3281, 0.1632, 0.9984], ["Ga", 0.4924, 0.4933, 0.9995], ["Ga", 0.6617, 0.8232, 0.9981], ["Ga", 0.4944, 0.9944, 0.0016], ["Ga", 0.6665, 0.3319, 0.0007], ["Ga", 0.8309, 0.6615, 0.0023], ["Ga", 0.8261, 0.1582, 0.0008], ["N", 0.1627, 0.6622, 0.0142], ["N", 0.3271, 0.9962, 0.0134], ["N", 0.1632, 0.163, 0.0137], ["N", 0.3277, 0.4945, 0.0139], ["N", 0.4991, 0.8297, 0.0142], ["N", 0.4971, 0.3291, 0.0132], ["N", 0.6605, 0.6571, 0.0142], ["N", 0.8296, 0.9916, 0.0128], ["N", 0.6612, 0.1623, 0.0143], ["N", 0.8336, 0.4952, 0.0145], ["N", 0.9973, 0.8279, 0.0149], ["N", 0.9939, 0.324, 0.0149], ["Ga", 0.1658, 0.6664, 0.0564], ["Ga", 0.3321, 0.9999, 0.056], ["Ga", 0.1663, 0.1662, 0.056], ["Ga", 0.3327, 0.4991, 0.0564], ["Ga", 0.5007, 0.8331, 0.0564], ["Ga", 0.4994, 0.3329, 0.0559], ["Ga", 0.6655, 0.6655, 0.0563], ["Ga", 0.833, 0.9984, 0.0556], ["Ga", 0.6662, 0.1664, 0.0566], ["Ga", 0.8336, 0.4994, 0.0567], ["Ga", 0.0002, 0.8332, 0.0567], ["Ga", 0.9995, 0.3322, 0.0567], ["N", 0.0, 0.5, 0.0704], ["N", 0.1667, 0.8333, 0.0704], ["N", 0.0, 0.0, 0.0704], ["N", 0.1667, 0.3333, 0.0704], ["N", 0.3333, 0.6667, 0.0704], ["N", 0.3333, 0.1667, 0.0704], ["N", 0.5, 0.5, 0.0704], ["N", 0.6667, 0.8333, 0.0704], ["N", 0.5, 0.0, 0.0704], ["N", 0.6667, 0.3333, 0.0704], ["N", 0.8333, 0.6667, 0.0704], ["N", 0.8333, 0.1667, 0.0704], ["Ga", 0.0, 0.5, 0.1129], ["Ga", 0.1667, 0.8333, 0.1129], ["Ga", 0.0, 0.0, 0.1129], ["Ga", 0.1667, 0.3333, 0.1129], ["Ga", 0.3333, 0.6667, 0.1129], ["Ga", 0.3333, 0.1667, 0.1129], ["Ga", 0.5, 0.5, 0.1129], ["Ga", 0.6667, 0.8333, 0.1129], ["Ga", 0.5, 0.0, 0.1129], ["Ga", 0.6667, 0.3333, 0.1129], ["Ga", 0.8333, 0.6667, 0.1129], ["Ga", 0.8333, 0.1667, 0.1129], ["N", 0.1667, 0.6667, 0.1268], ["N", 0.3333, 1.0, 0.1268], ["N", 0.1667, 0.1667, 0.1268], ["N", 0.3333, 0.5, 0.1268], ["N", 0.5, 0.8333, 0.1268], ["N", 0.5, 0.3333, 0.1268], ["N", 0.6667, 0.6667, 0.1268], ["N", 0.8333, 1.0, 0.1268], ["N", 0.6667, 0.1667, 0.1268], ["N", 0.8333, 0.5, 0.1268], ["N", 0.0, 0.8333, 0.1268], ["N", 1.0, 0.3333, 0.1268], ["Ga", 0.1667, 0.6667, 0.1694], ["Ga", 0.3333, 1.0, 0.1694], ["Ga", 0.1667, 0.1667, 0.1694], ["Ga", 0.3333, 0.5, 0.1694], ["Ga", 0.5, 0.8333, 0.1694], ["Ga", 0.5, 0.3333, 0.1694], ["Ga", 0.6667, 0.6667, 0.1694], ["Ga", 0.8333, 1.0, 0.1694], ["Ga", 0.6667, 0.1667, 0.1694], ["Ga", 0.8333, 0.5, 0.1694], ["Ga", 0.0, 0.8333, 0.1694], ["Ga", 1.0, 0.3333, 0.1694], ["N", 0.0, 0.5, 0.1833], ["N", 0.1667, 0.8333, 0.1833], ["N", 0.0, 0.0, 0.1833], ["N", 0.1667, 0.3333, 0.1833], ["N", 0.3333, 0.6667, 0.1833], ["N", 0.3333, 0.1667, 0.1833], ["N", 0.5, 0.5, 0.1833], ["N", 0.6667, 0.8333, 0.1833], ["N", 0.5, 0.0, 0.1833], ["N", 0.6667, 0.3333, 0.1833], ["N", 0.8333, 0.6667, 0.1833], ["N", 0.8333, 0.1667, 0.1833], ["Ga", 0.0, 0.5, 0.2259], ["Ga", 0.1667, 0.8333, 0.2259], ["Ga", 0.0, 0.0, 0.2259], ["Ga", 0.1667, 0.3333, 0.2259], ["Ga", 0.3333, 0.6667, 0.2259], ["Ga", 0.3333, 0.1667, 0.2259], ["Ga", 0.5, 0.5, 0.2259], ["Ga", 0.6667, 0.8333, 0.2259], ["Ga", 0.5, 0.0, 0.2259], ["Ga", 0.6667, 0.3333, 0.2259], ["Ga", 0.8333, 0.6667, 0.2259], ["Ga", 0.8333, 0.1667, 0.2259], ["N", 0.1667, 0.6667, 0.2398], ["N", 0.3333, 1.0, 0.2398], ["N", 0.1667, 0.1667, 0.2398], ["N", 0.3333, 0.5, 0.2398], ["N", 0.5, 0.8333, 0.2398], ["N", 0.5, 0.3333, 0.2398], ["N", 0.6667, 0.6667, 0.2398], ["N", 0.8333, 1.0, 0.2398], ["N", 0.6667, 0.1667, 0.2398], ["N", 0.8333, 0.5, 0.2398], ["N", 0.0, 0.8333, 0.2398], ["N", 1.0, 0.3333, 0.2398], ["H", 0.3333, 1.0, 0.2619], ["H", 0.1667, 0.1667, 0.2619], ["H", 0.3333, 0.5, 0.2619], ["H", 0.5, 0.8333, 0.2619], ["H", 0.6667, 0.6667, 0.2619], ["H", 0.6667, 0.1667, 0.2619], ["H", 0.8333, 0.5, 0.2619], ["H", 0.0, 0.8333, 0.2619], ["H", 1.0, 0.3333, 0.2619], ["Ga", 0.3235, 0.8184, 0.9446], ["O", 0.8452, 0.0516, 0.6985], ["Ga", 0.1647, 0.1253, 0.9333], ["O", 0.5654, 0.8712, 0.8518], ["O", 0.7063, 0.9513, 0.8005], ["O", 0.5136, 0.8568, 0.6953], ["Ga", 0.7469, 0.244, 0.8763], ["Ga", 0.8286, 0.7897, 0.843], ["O", 0.1291, 0.9184, 0.8119], ["O", 0.5239, 0.2196, 0.9131], ["O", 0.8053, 0.1563, 0.9609], ["O", 0.3004, 0.7901, 0.8493], ["O", 0.56, 0.7596, 0.7515], ["O", 0.6409, 0.5094, 0.9182], ["O", 0.687, 0.0545, 0.7478], ["Ga", 0.6452, 0.4914, 0.6743], ["O", 0.9456, 0.629, 0.9163], ["O", 0.3637, 0.8498, 0.9079], ["Ga", 0.8601, 0.415, 0.6727], ["O", 0.0909, 0.9627, 0.9086], ["O", 0.9848, 0.4557, 0.961], ["Ga", 0.2354, 0.5017, 0.6762], ["O", 0.7348, 0.4955, 0.8112], ["O", 0.6579, 0.8595, 0.6507], ["O", 0.3606, 0.5438, 0.8493], ["O", 0.3036, 0.0148, 0.8664], ["O", 0.9188, 0.9765, 0.7494], ["Ga", 0.4676, 0.1684, 0.6786], ["Hf", 0.2553, 0.6146, 0.8262], ["Ga", 0.0049, 0.8125, 0.937], ["O", 0.1341, 0.2723, 0.8579], ["Ga", 0.5288, 0.8952, 0.7354], ["O", 0.1565, 0.4239, 0.8027], ["O", 0.4601, 0.4796, 0.9584], ["Hf", 0.4608, 0.9474, 0.873], ["Ga", 0.0057, 0.83, 0.6611], ["O", 0.0139, 0.4955, 0.6504], ["O", 0.1943, 0.3436, 0.6508], ["Ga", 0.4715, 0.335, 0.9339], ["O", 0.6823, 0.3597, 0.6515], ["O", 0.311, 0.2632, 0.9079], ["O", 0.0687, 0.5865, 0.7645], ["Ga", 0.0251, 0.4152, 0.7745], ["Hf", 0.3187, 0.8382, 0.6766], ["O", 0.8385, 0.1815, 0.8512], ["O", 0.9711, 0.8376, 0.6998], ["O", 0.8538, 0.6999, 0.7565], ["O", 0.3749, 0.7262, 0.7956], ["O", 0.542, 0.5459, 0.6501], ["O", 0.5126, 0.3392, 0.6976], ["O", 0.8438, 0.688, 0.6476], ["Ga", 0.5166, 0.531, 0.8399], ["O", 0.9509, 0.7495, 0.8627], ["O", 0.8085, 0.4329, 0.8644], ["O", 0.3437, 0.1853, 0.6508], ["O", 0.8067, 0.1734, 0.6458], ["Ga", 0.5225, 0.6052, 0.7295], ["O", 0.6421, 0.7838, 0.9597], ["Ga", 0.7251, 0.2244, 0.7313], ["O", 0.0019, 0.1461, 0.9186], ["Ga", 0.7354, 0.9962, 0.8409], ["Ga", 0.8525, 0.4778, 0.9418], ["O", 0.1254, 0.4336, 0.7066], ["O", 0.4402, 0.3617, 0.8598], ["Hf", 0.0186, 0.2495, 0.8258], ["O", 0.3215, 0.6613, 0.9612], ["O", 0.8255, 0.7893, 0.9131], ["Ga", 0.9966, 0.2548, 0.7109], ["O", 0.588, 0.1283, 0.7009], ["Hf", 0.1493, 0.8378, 0.8472], ["O", 0.483, 0.9851, 0.961], ["O", 0.8664, 0.9556, 0.86], ["O", 0.4076, 0.5744, 0.6979], ["O", 0.8378, 0.6577, 0.9621], ["O", 0.0416, 0.0103, 0.6489], ["O", 0.563, 0.5002, 0.7532], ["O", 0.1655, 0.8287, 0.6485], ["O", 0.8443, 0.2796, 0.6984], ["O", 0.4911, 0.0151, 0.6507], ["O", 0.3691, 0.8892, 0.7473], ["Ga", 0.4326, 0.2021, 0.8751], ["O", 0.0638, 0.616, 0.8306], ["Ga", 0.1808, 0.7349, 0.7442], ["Hf", 0.6351, 0.1445, 0.9363], ["O", 0.6701, 0.6626, 0.7011], ["Ga", 0.3082, 0.0163, 0.7369], ["Ga", 0.3069, 0.5008, 0.9436], ["O", 0.1319, 0.8791, 0.7499], ["Ga", 0.7098, 0.5953, 0.7838], ["O", 0.8352, 0.3179, 0.9158], ["Ga", 0.6916, 0.6743, 0.9408], ["Ga", 0.877, 0.4766, 0.8243], ["Ga", 0.1846, 0.1808, 0.6661], ["Ga", 0.8396, 0.0667, 0.7705], ["O", 0.6964, 0.3458, 0.75], ["O", 0.3706, 0.1842, 0.7511], ["O", 0.3282, 0.1856, 0.9587], ["O", 0.8111, 0.5267, 0.6951], ["Ga", 0.8363, 0.6721, 0.718], ["O", 0.6771, 0.3391, 0.9599], ["O", 0.1934, 0.7152, 0.7049], ["Hf", 0.0022, 0.8999, 0.7797], ["O", 0.1481, 0.336, 0.9595], ["O", 0.2765, 0.4985, 0.9061], ["O", 0.8375, 0.7841, 0.8044], ["Hf", 0.6886, 0.0481, 0.6756], ["Ga", 0.9287, 0.9745, 0.8989], ["Ga", 0.2888, 0.3842, 0.8792], ["O", 0.6776, 0.6423, 0.8608], ["O", 0.6505, 0.0634, 0.9002], ["Ga", 0.5496, 0.7004, 0.6727], ["O", 0.3138, 0.007, 0.6959], ["O", 0.9834, 0.0936, 0.799], ["Ga", 0.9673, 0.2774, 0.9391], ["O", 0.5677, 0.6176, 0.804], ["O", 0.8976, 0.3385, 0.8055], ["O", 0.1156, 0.1642, 0.703], ["O", 0.0336, 0.978, 0.9609], ["O", 0.9454, 0.253, 0.7511], ["Ga", 0.5317, 0.3298, 0.7392], ["Hf", 0.7952, 0.5842, 0.8861], ["Ga", 0.9603, 0.9897, 0.7111], ["O", 0.1613, 0.8129, 0.9589], ["O", 0.3307, 0.6679, 0.6522], ["O", 0.568, 0.1616, 0.8592], ["Ga", 0.5547, 0.7727, 0.7933]]}, "definitions": "The barrier for holes is the channel's valence edge less the insulator's, and that for electrons is the insulator's conduction edge less the channel's. By our own rule, the glass's valence edge passes over one filled level for every 20 anions, which in oxides usually puts it 0.2 to 0.7 eV under the highest, and with nitrogen can put it further. Its conduction edge passes over up to as many empty levels that are spread over fewer than ten atoms.", "run_times": ["r²SCAN and HSE06 on the channel's crystal (4 atoms): 11 s on 16 vCPUs (Intel Xeon).", "melt, quench and vibrations of the glass with PET-MAD, 6 runs (117 atoms): 2,492 to 3,789 s each on 4 vCPUs (AMD EPYC).", "r²SCAN relaxation of the glass in the DFT code, 6 runs (117 atoms): 137 to 521 s each on 16 vCPUs (AMD EPYC, Intel Xeon).", "levels of the glass in the DFT code, once with HSE06 and twice with dielectric-dependent PBE0, 6 runs (117 atoms): 489 to 868 s each on 16 vCPUs (AMD EPYC).", "melt and quench of the insulator on the channel with PET-MAD, 10 runs (294 atoms): 1,114 to 2,622 s each on 16 vCPUs (AMD EPYC).", "r²SCAN relaxation of the stack in the DFT code, 10 runs (384 atoms): 369 to 1,720 s each on 16 vCPUs (AMD EPYC, Intel Xeon)."]}